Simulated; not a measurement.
{"formula": "SrLa3Ti4O12", "space_group": "P1", "property": "a calculation that gave no result", "of": {"calculation": "the spins' linear response", "settings": {"transition": "Néel", "functional": "r2SCAN"}}, "method": {"name": "the spins' linear response, for the crystal as relaxed in r²SCAN+U (U = 1.4 eV on Ti)", "program": "dft"}, "notes": ["The remaining notes are on the crystal's structure and ground state.", "r²SCAN+U can choose the wrong magnetic order, or give one to a crystal that really has none.", "A U can give moments to a compound with one d electron that really has none, as it does the metal SrVO₃, and VO₂, whose ions really pair.", "With a U, an order of the d orbitals can distort a crystal far more than it really does."], "caution": "The crystal's structure or ground state is in some doubt; see the notes after the results.", "structure": {"cell": {"a": 5.608, "b": 5.622, "c": 7.898, "alpha": 90.18, "beta": 90.48, "gamma": 90.02}, "sites": [["Sr", "1a", 0, 0, 0], ["La", "1a", 0.4329, 0.5018, 0.5006], ["La", "1a", 0.5039, 0.5147, 0.0009], ["La", "1a", 0.9306, 0.0129, 0.4998], ["Ti", "1a", 0.4671, 0.0056, 0.2491], ["Ti", "1a", 0.4674, 0.006, 0.7519], ["Ti", "1a", 0.9681, 0.5077, 0.2485], ["Ti", "1a", 0.9684, 0.5078, 0.7529], ["O", "1a", 0.1733, 0.2248, 0.2917], ["O", "1a", 0.1812, 0.2342, 0.704], ["O", "1a", 0.2519, 0.7126, 0.7866], ["O", "1a", 0.2677, 0.7164, 0.216], ["O", "1a", 0.4649, 0.0842, 0.9939], ["O", "1a", 0.4749, 0.9333, 0.5054], ["O", "1a", 0.674, 0.2901, 0.2894], ["O", "1a", 0.6921, 0.2926, 0.7051], ["O", "1a", 0.751, 0.7743, 0.7833], ["O", "1a", 0.7588, 0.784, 0.2187], ["O", "1a", 0.9558, 0.4417, 0.9918], ["O", "1a", 0.9833, 0.5854, 0.5059]], "relaxed_in": "r²SCAN+U (U = 1.4 eV on Ti)", "starting_structure": "a guess, made by putting other elements into another crystal's structure, and relaxing or resizing it with learned potentials"}, "ground_state": {"method": "r²SCAN+U", "program": "dft", "energy_above_hull_meV_per_atom": 0, "magnetic_order": "antiferromagnetic", "kind_of_order_is_decided_in_this_method": false}, "notes_on_the_results": {"notes": ["The calculation in r²SCAN gave no ordering temperature. The response leaves out the U with which the crystal was relaxed. In this calculation its electrons settled in a metallic state, which is probably not their lowest, so there are no values.", "The remaining notes are on the crystal's structure and ground state.", "The crystal's relaxation began in space group P2 with 20 atoms in the primitive cell, and didn't keep that symmetry.", "Against the structure on which the magnetic orders were first compared, the lowest one's relaxation shifts atoms by up to 0.29 Å."]}, "run_times": {"this_calculation": ["r²SCAN single point (40 atoms, 36 k-points, spin-polarised, light settings): 73 s on 16 vCPUs (AMD EPYC)."]}}